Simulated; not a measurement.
{"formula": "YPd3S4", "space_group": "Pm-3n", "property": "surface energy and work function", "of": {"face": "(1 1 0)", "termination": "half a plane of PdS2, with Pd at 1.18 Å beneath it as cut"}, "method": {"name": "r²SCAN on a slab", "program": "dft", "known_error": "In our r²SCAN tests, work functions were 0.2 eV too low on average and up to 0.7 (37 faces of 16 crystals), and five elements' mean surface energies within 21% of measurement; compounds' are untested."}, "notes": ["The surface stress is rough: in our test on one face of a metal, it went from 0.8 to 1.9 N/m with the mesh and the thickness.", "The cut leaves half of one plane on each side, and a face that ends in a whole plane can have very different values.", "The cut breaks 9.5 Pd–S (2.36 Å) and 6.4 Y–S (2.89 Å) bonds per nm², for the two new faces together.", "The slab is bare and stoichiometric. A learned potential (PET-OMat) chose its cut and starting positions, from which r²SCAN relaxed it. A reconstruction may have been missed, and no other thickness was tried."], "structure": {"cell": {"a": 6.672}, "sites": [["Y", "2a", 0, 0, 0], ["Pd", "6c", 0.25, 0, 0.5], ["S", "8e", 0.25, 0.25, 0.25]], "relaxed_in": "r²SCAN", "starting_structure": "a calculated one from the Materials Project", "slab": {"atoms": 48, "thickness_A": 14.2, "surface_cell": {"a": 6.67, "b": 9.44, "gamma": 90.0}}}, "values": {"surface_energy_J_per_m2": 0.92, "work_function_eV": 5.33, "tensile_surface_stress_averaged_over_directions_N_per_m": 1.3, "outer_atoms_move_out_from_slab_middle_A": {"Pd": -0.29, "S": -0.17}}, "ground_state": {"method": "r²SCAN", "program": "dft", "energy_above_hull_meV_per_atom": 4, "magnetic_order": "none"}, "notes_on_the_results": {"notes": ["Another cut of this face gives 0.96 J/m², as the mean of its two sides.", "Another cut of this face gives 0.89 J/m², as the mean of its two sides."]}, "run_times": {"this_property": ["The learned potential PET-OMat, first guess at the structure, which DFT may not use (16 atoms): 8 s on 4 vCPUs (Intel Xeon).", "The learned potential PET-OMat, screening and relaxations of candidate slabs, 4 runs (at most 112 atoms): from 97 s (1 face) to 5.7 min (7 faces) on 16 vCPUs, summing to 12 min.", "r²SCAN relaxation in a fixed cell, 6 runs (cell with vacuum): from 44 s (48 atoms, 16 k-points, 5 steps) to 5.2 min (96 atoms, 12 k-points, 5 steps) on 16 vCPUs (Intel Xeon), summing to 18 min.", "r²SCAN single point, 8 runs: from 21 s (16 atoms, 756 k-points) to 3.5 min (64 atoms, 45 k-points, cell with vacuum) on 16 vCPUs, summing to 16 min.", "r²SCAN single point, 2 runs: 3.2 min (16 atoms, 612 k-points) and 8.4 min (32 atoms, 408 k-points) on 4 vCPUs (Intel Xeon).", "Together these used 13 vCPU-hours.", "These runs were for 6 cuts of its faces together."]}}